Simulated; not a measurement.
{"formula": "CoMn2O6", "space_group": "P-31m", "property": "magnetic ground state among collinear orders", "method": {"name": "r²SCAN+U+rVV10 (U = 2.3 eV on Co and 1.7 eV on Mn)", "program": "dft", "known_error": "On oxides and halides with a U in our tests, it told rightly whether a magnet has a net moment or is an antiferromagnet in 158 of 184, missed measured ordered moments by 0.3 μB on average, and gave an order to 10 of 11 that really have none. Its competing phases and elements may have used any of our builds. Put on one zero, their energies agreed within 0.13 meV per atom in nine of ten, but about one magnetic run in fifty ended in another state."}, "notes": ["The moments are spins alone, and a site's is that within a sphere whose radius is about 0.4 of its atom's shortest bond.", "In our tests on oxides, the gap in r²SCAN with a U missed measured ones by 0.5 eV on average, and was about as often too wide as too narrow."], "caution": "Some of these results are doubtful; see the notes after them.", "values": {"magnetic_order": "ferromagnetic", "kind_of_order_is_decided_in_this_method": true, "net_moment_μB_per_formula_unit": 7.0, "magnetisation_T": 0.88, "site_moments_μB": {"Co": 1.17, "Mn": 2.68, "O": -0.07}, "list_of_orders": [{"order": "parallel spins", "energy_meV_per_magnetic_atom": 0}, {"order": "spins opposed in none of the Co–Mn pairs at 2.84 Å, none of the Mn–Mn pairs at 2.84 Å and all of the Co–Co pairs at 4.41 Å", "energy_meV_per_magnetic_atom": 1.0}, {"order": "parallel spins on Mn with Co opposed (0.9 μB on Co)", "energy_meV_per_magnetic_atom": 6.3}, {"order": "spins opposed in all of the Co–Mn pairs at 2.84 Å, none of the Mn–Mn pairs at 2.84 Å and all of the Co–Co pairs at 4.41 Å (0.9 μB on Co)", "energy_meV_per_magnetic_atom": 6.7}]}, "structure": {"cell": {"a": 4.924, "c": 4.412}, "sites": [["Co", "1a", 0, 0, 0], ["Mn", "2c", "1/3", "2/3", 0], ["O", "6k", 0.3308, 0, 0.2141]], "relaxed_in": "r²SCAN+U+rVV10 (U = 2.3 eV on Co and 1.7 eV on Mn)", "starting_structure": "a calculated one from the Alexandria database"}, "ground_state": {"method": "r²SCAN+U+rVV10", "program": "dft", "energy_above_hull_meV_per_atom": 124}, "notes_on_the_results": {"notes": ["By their coarse meshes of k-points, the list's energies can be several meV off.", "This is the lowest state found from 17 collinear starts. The list's distances and energies, per Co or Mn atom, are from rougher runs with fewer k-points, on the structure relaxed from parallel spins. With the two compared states relaxed and with the full k-points, the best other state lies 1.0 meV per Co or Mn atom higher. The list leaves out further states, from +6.4 up.", "The electrons with a U may settle in several states, and this is the lowest that a search found in this cell. A run that starts from free atoms' orbitals, with high parallel spins, ends instead in a metal. That lies 141 meV per atom above the lowest state that a search of the orbitals finds, with both on a starting guess that a learned potential had relaxed and DFT hadn't."]}}